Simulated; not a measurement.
{"material": "La₃In on GaAs(110)", "family": "metallic compounds on III–V and II–VI semiconductors", "design": {"semiconductor": "GaAs", "face": "(110)", "contact": "La3In"}, "name": "La₃In on GaAs(110)", "semiconductor": "GaAs", "semiconductor_face": "(110)", "contact": "La3In", "contact_structure": "relaxed from COD 1538828", "contact_space_group": "Pm-3m", "spin": "none, so any magnetic order is left out", "terminating_element": null, "segregated_element": null, "method": "Periodic cells of alternating semiconductor and contact, each with two interfaces and its own orientation of the contact, which takes the strain. The learned potential PET-MAD chose each cell's endings and arrangement. Our DFT code then relaxed all but the semiconductor's middle in r²SCAN (PAW, 480 eV). A barrier joins r²SCAN's Fermi level to the bulk's HSE06 band edges through the electrostatic potential in that middle, with spin–orbit coupling in the valence edge. It and the interface energy are means of the cell's two interfaces. The interface energy is against the bulk semiconductor and the strained contact, whose strain energy is the learned potential's, at the chemical potentials given, which are in the middle of any range that is left free, and against the pure element for any added atoms. That with no reservoir has each cell at the potentials that favour it least, of those that the two crystals allow. A relaxation has settled once its forces are under 0.12 eV/Å and the next step promises under 0.03 eV, or once they are under 0.35 eV/Å and two steps have gained under 0.03 eV.", "check_against_measurements": {"summary": "This method failed its comparison with measurements on such contacts. Against 47 published barriers of cleanly laid contacts on III–V crystals, nearly all pure metals and two on an antimony-covered face, it was 0.30 eV off (root mean square), and 0.19 eV too low on average. The difference between two contacts on one crystal was 0.22 eV off, which is worse than the 0.17 eV of predicting none, though the difference between two semiconductors under one metal did beat that. These compounds, the ordered alloys and interface energies are unchecked. So these values are this method's, and aren't known to be a real contact's.", "properties": {}}, "notes": ["arsenic's chemical potential is against its layers as r²SCAN relaxed them, which lie much further apart than in grey arsenic", "every interface is clean and at 0 K; the search lets the outer 3 to 4 Å of each crystal mix, which for a reactive metal can take up most or all of the contact, as that may be only 11 Å thick", "the search is short and can miss the lowest arrangement, and the barriers have no image lowering or band bending", "the k-mesh is shifted to leave out the zone's centre, so states at a band's very edge aren't sampled; a negative barrier means that the Fermi level lies in the band, and its size is rough", "VASP supplied the band edges' small steps from the k-mesh to the true extrema, and the spin–orbit shift"], "caution": "Some of these results are doubtful; see the notes after them.", "electron_barrier_eV": 0.61, "hole_barrier_eV": 0.61, "hse06_band_gap_eV": 1.23, "interface_energy_J_per_m2": -2.16, "interface_energy_with_no_reservoir_J_per_m2": -1.74, "values_are": "means over the cells", "cells_without_a_result": 0, "barrier_standard_error_eV": 0.14, "barrier_standard_error_is": "from the 0.14 eV by which such a contact's cells usually scatter", "chemical_potentials_against_the_elements_eV": {"Ga": -0.45, "As": -0.45, "La": -0.26, "In": -0.79}, "cells": [{"contact_face": "(110)", "contact_strains_percent": [-3.2, -3.2], "area_angstrom2": 68.2, "formula": "As45Ga40In6La23", "electron_barrier_eV": 0.61, "hole_barrier_eV": 0.61, "interface_energy_J_per_m2": -2.16, "k_mesh": [4, 4, 1], "largest_force_eV_per_angstrom": 0.114, "relaxation_settled": true, "thickest_mixed_layer_angstrom": 7.4, "contact_atoms": 29, "contact_atoms_over_3.6_angstrom_from_the_semiconductors": 5, "structure_from_the_learned_potential": {"lattice_angstrom": [[4.01, 5.671, 0.0], [-8.019, 5.671, 0.0], [-1.558, 5.291, 42.552]], "species": ["As", "In", "In", "As", "As", "La", "La", "La", "As", "La", "Ga", "As", "As", "Ga", "As", "Ga", "La", "Ga", "La", "As", "As", "As", "As", "Ga", "Ga", "Ga", "Ga", "Ga", "As", "Ga", "As", "As", "Ga", "As", "Ga", "As", "Ga", "As", "Ga", "As", "Ga", "As", "Ga", "As", "Ga", "As", "Ga", "As", "Ga", "As", "Ga", "As", "Ga", "As", "Ga", "As", "Ga", "As", "Ga", "As", "Ga", "As", "Ga", "As", "Ga", "As", "Ga", "As", "Ga", "As", "Ga", "As", "Ga", "As", "As", "As", "As", "Ga", "Ga", "Ga", "Ga", "Ga", "Ga", "As", "As", "As", "Ga", "La", "Ga", "La", "La", "As", "As", "As", "Ga", "La", "La", "La", "La", "As", "In", "In", "La", "La", "La", "La", "La", "La", "In", "In", "La", "La", "La", "La"], "cartesian_positions_angstrom": [[-4.377, 6.406, -19.445], [-2.498, 8.657, -17.976], [1.349, 6.202, -17.902], [-4.076, 11.101, -17.42], [-2.337, 4.72, -16.79], [-0.346, 2.635, -16.468], [-5.047, 5.844, -16.487], [-0.667, 6.845, -15.23], [-2.695, 8.867, -15.154], [2.748, 4.641, -14.804], [-3.149, 3.994, -14.543], [-6.257, 7.344, -14.299], [-1.89, 1.886, -14.124], [-3.996, 7.646, -13.128], [-0.368, 5.412, -12.516], [-2.827, 5.45, -12.431], [-5.734, 4.559, -12.457], [0.47, 7.958, -12.136], [0.215, 2.599, -12.003], [-4.715, 9.882, -11.962], [-1.97, 7.489, -10.095], [-6.011, 6.866, -10.104], [2.017, 7.182, -10.065], [-0.106, 5.914, -9.98], [-3.755, 5.766, -10.044], [-4.106, 11.143, -9.942], [-6.048, 8.389, -8.084], [-2.014, 2.861, -8.006], [0.008, 4.245, -8.125], [-1.97, 8.569, -7.965], [-3.96, 4.317, -8.044], [-4.071, 9.832, -7.929], [-4.01, 5.671, -6.015], [-2.005, 7.088, -6.015], [0.0, 0.0, -6.015], [-6.015, 7.088, -6.015], [0.0, 5.671, -6.015], [-2.005, 1.418, -6.015], [-2.005, 8.506, -4.01], [-4.01, 4.253, -4.01], [2.005, 2.835, -4.01], [-4.01, 9.924, -4.01], [-2.005, 2.835, -4.01], [0.0, 4.253, -4.01], [-4.01, 5.671, -2.005], [-2.005, 7.088, -2.005], [0.0, 0.0, -2.005], [-6.015, 7.088, -2.005], [0.0, 5.671, -2.005], [-2.005, 1.418, -2.005], [-2.005, 8.506, 0.0], [-4.01, 4.253, 0.0], [2.005, 2.835, 0.0], [-4.01, 9.924, 0.0], [-2.005, 2.835, 0.0], [0.0, 4.253, 0.0], [-4.01, 5.671, 2.005], [-2.005, 7.088, 2.005], [0.0, 0.0, 2.005], [-6.015, 7.088, 2.005], [0.0, 5.671, 2.005], [-2.005, 1.418, 2.005], [-2.005, 8.506, 4.01], [-4.01, 4.253, 4.01], [2.005, 2.835, 4.01], [-4.01, 9.924, 4.01], [-2.005, 2.835, 4.01], [0.0, 4.253, 4.01], [-4.01, 5.671, 6.015], [-2.005, 7.088, 6.015], [0.0, 0.0, 6.015], [-6.015, 7.088, 6.015], [0.0, 5.671, 6.015], [-2.005, 1.418, 6.015], [-4.016, 9.874, 8.008], [-4.03, 4.346, 8.056], [0.018, 4.188, 8.018], [-2.076, 2.941, 7.887], [-1.959, 8.51, 8.053], [-5.977, 8.378, 8.114], [-0.128, 5.73, 9.895], [-4.012, 11.256, 9.996], [-3.875, 5.599, 10.207], [1.827, 7.242, 9.89], [-5.928, 7.034, 10.222], [-2.039, 7.318, 10.196], [2.033, 5.201, 11.56], [-0.126, 2.806, 11.539], [-3.065, 4.43, 12.239], [-0.246, 6.937, 12.714], [-4.028, 9.27, 13.142], [2.808, 6.619, 13.708], [0.963, 3.841, 14.036], [-3.289, 6.382, 13.99], [-4.888, 4.237, 14.194], [-1.844, 3.719, 15.045], [-6.439, 6.777, 15.229], [1.648, 5.491, 16.349], [-1.829, 7.809, 16.246], [-4.072, 9.528, 16.324], [-4.136, 5.072, 17.266], [-0.139, 2.461, 17.777], [-1.233, 5.429, 18.963], [-4.925, 8.042, 18.833], [0.767, 8.073, 19.215], [-3.172, 10.73, 18.896], [-4.287, 5.576, 20.818], [-0.323, 2.107, 21.112], [-2.142, 8.296, 21.081], [1.767, 4.922, 20.363], [0.689, 8.682, 23.307], [-2.928, 11.014, 23.16], [-0.818, 5.559, 22.446], [-5.072, 8.713, 23.078]]}, "structure_relaxed_in_r2scan": {"lattice_angstrom": [[4.01, 5.671, 0.0], [-8.019, 5.671, 0.0], [-1.38, 5.12, 42.645]], "species": ["As", "In", "In", "As", "As", "La", "La", "La", "As", "La", "Ga", "As", "As", "Ga", "As", "Ga", "La", "Ga", "La", "As", "As", "As", "As", "Ga", "Ga", "Ga", "Ga", "Ga", "As", "Ga", "As", "As", "Ga", "As", "Ga", "As", "Ga", "As", "Ga", "As", "Ga", "As", "Ga", "As", "Ga", "As", "Ga", "As", "Ga", "As", "Ga", "As", "Ga", "As", "Ga", "As", "Ga", "As", "Ga", "As", "Ga", "As", "Ga", "As", "Ga", "As", "Ga", "As", "Ga", "As", "Ga", "As", "Ga", "As", "As", "As", "As", "Ga", "Ga", "Ga", "Ga", "Ga", "Ga", "As", "As", "As", "Ga", "La", "Ga", "La", "La", "As", "As", "As", "Ga", "La", "La", "La", "La", "As", "In", "In", "La", "La", "La", "La", "La", "La", "In", "In", "La", "La", "La", "La"], "cartesian_positions_angstrom": [[-4.335, 6.458, -19.352], [-2.548, 8.64, -18.104], [1.286, 6.188, -17.856], [-4.184, 11.129, -17.342], [-2.33, 4.828, -16.832], [-0.399, 2.676, -16.456], [-5.149, 5.664, -16.398], [-0.776, 6.898, -15.173], [-2.88, 8.862, -15.208], [2.641, 4.708, -14.718], [-3.216, 4.012, -14.602], [-6.32, 7.328, -14.267], [-1.91, 1.964, -14.104], [-4.04, 7.686, -13.175], [-0.369, 5.443, -12.484], [-2.855, 5.532, -12.522], [-5.823, 4.483, -12.444], [0.462, 7.947, -12.112], [0.17, 2.629, -11.923], [-4.801, 9.853, -11.896], [-2.006, 7.503, -10.082], [-6.012, 6.838, -10.111], [2.002, 7.164, -10.029], [-0.13, 5.927, -9.964], [-3.752, 5.745, -10.091], [-4.109, 11.142, -9.915], [-6.055, 8.37, -8.101], [-2.012, 2.866, -7.997], [0.007, 4.256, -8.107], [-1.973, 8.573, -7.953], [-3.963, 4.323, -8.046], [-4.08, 9.828, -7.914], [-4.01, 5.671, -6.015], [-2.005, 7.088, -6.015], [0.0, 0.0, -6.015], [-6.015, 7.088, -6.015], [0.0, 5.671, -6.015], [-2.005, 1.418, -6.015], [-2.005, 8.506, -4.01], [-4.01, 4.253, -4.01], [2.005, 2.835, -4.01], [-4.01, 9.924, -4.01], [-2.005, 2.835, -4.01], [0.0, 4.253, -4.01], [-4.01, 5.671, -2.005], [-2.005, 7.088, -2.005], [0.0, 0.0, -2.005], [-6.015, 7.088, -2.005], [0.0, 5.671, -2.005], [-2.005, 1.418, -2.005], [-2.005, 8.506, 0.0], [-4.01, 4.253, 0.0], [2.005, 2.835, 0.0], [-4.01, 9.924, 0.0], [-2.005, 2.835, 0.0], [0.0, 4.253, 0.0], [-4.01, 5.671, 2.005], [-2.005, 7.088, 2.005], [0.0, 0.0, 2.005], [-6.015, 7.088, 2.005], [0.0, 5.671, 2.005], [-2.005, 1.418, 2.005], [-2.005, 8.506, 4.01], [-4.01, 4.253, 4.01], [2.005, 2.835, 4.01], [-4.01, 9.924, 4.01], [-2.005, 2.835, 4.01], [0.0, 4.253, 4.01], [-4.01, 5.671, 6.015], [-2.005, 7.088, 6.015], [0.0, 0.0, 6.015], [-6.015, 7.088, 6.015], [0.0, 5.671, 6.015], [-2.005, 1.418, 6.015], [-4.017, 9.851, 7.961], [-4.021, 4.341, 8.044], [0.027, 4.212, 8.018], [-2.055, 2.942, 7.89], [-1.948, 8.498, 8.062], [-5.987, 8.371, 8.123], [-0.161, 5.734, 9.928], [-4.056, 11.261, 9.925], [-3.888, 5.585, 10.218], [1.798, 7.234, 9.887], [-5.944, 6.996, 10.215], [-2.078, 7.347, 10.211], [2.089, 5.209, 11.583], [-0.12, 2.831, 11.494], [-2.952, 4.456, 12.223], [-0.19, 6.946, 12.76], [-3.909, 9.216, 13.127], [2.884, 6.635, 13.665], [1.1, 3.826, 13.959], [-3.142, 6.383, 13.989], [-4.756, 4.145, 14.257], [-1.708, 3.72, 14.996], [-6.355, 6.723, 15.155], [1.7, 5.531, 16.28], [-1.76, 7.738, 16.338], [-3.965, 9.562, 16.294], [-4.118, 5.037, 17.27], [-0.001, 2.412, 17.671], [-1.118, 5.298, 18.883], [-4.908, 8.043, 18.815], [1.026, 8.004, 19.173], [-3.167, 10.812, 18.88], [-3.819, 5.452, 20.6], [-0.258, 2.062, 21.205], [-1.91, 8.242, 20.849], [1.87, 4.945, 20.522], [0.876, 8.564, 23.281], [-2.734, 10.751, 23.121], [-0.68, 5.499, 22.62], [-5.016, 8.491, 23.088]]}}], "notes_on_the_results": {"notes": ["in cell 1 the two interfaces together are rich in the semiconductor's anions, as the search could choose among a face's endings and add atoms; a real contact with fewer to draw on could have another barrier", "in its cell the two crystals have mixed, so the interface isn't abrupt: the barrier there is that of the mixed layer found, and not of the contact's own crystal and face, and the interface energy includes the heat of that reaction, as far as this thin cell and short search let it go", "the search could add or remove atoms at the chemical potentials given, as if from a reservoir, and the interface energy includes what that gained; had the two crystals been their only source, with pure elements left over, the same cells would give −1.74 J/m², or less if those elements reacted in turn", "the calculated gap is 0.2 to 0.4 eV narrower than the measured one"]}, "run_times": ["structure search with the learned potential PET-MAD (114 atoms): 611 s on 16 vCPUs (AMD EPYC).", "r²SCAN relaxation in our DFT code (114 atoms): 328 s on 16 vCPUs (AMD EPYC).", "r²SCAN single point in our DFT code (114 atoms): 1,122 s on 16 vCPUs (AMD EPYC)."]}